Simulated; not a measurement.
{"formula": "Ba3Hf2Se7", "space_group": "Cmmm", "property": "refractive index and optical absorption", "method": {"name": "r²SCAN+rVV10 by independent particles, moved to HSE06's gap, without excitons, local fields, phonons or spin–orbit coupling", "program": "dft", "known_error": "In our tests on 54 crystals with direct gaps over 1.2 eV, it missed the refractive index measured below the gap by 3% on average, while Abbe numbers were about a quarter too high, and absorption near the edge was often only half the measured."}, "notes": ["Local fields would lower the index and the absorption most for light polarised perpendicular to its layers. In our tests on four layered semiconductors, that index less the one within the layers was 0.2 to 0.6 too high, so a large birefringence may be half the real one, and a small one many times too small or of the wrong sign."], "caution": "Some of these results are doubtful; see the notes after them.", "values": {"refractive_index_at_long_wavelengths": 2.86, "electronic_permittivity": 8.19, "refractive_index_at_589_nm": 3.53, "refractive_index_at_589_nm_by_polarisation": {"along a": 3.29, "along b": 3.61, "along c": 3.67}, "birefringence_at_long_wavelengths": 0.088, "birefringence_at_589_nm": 0.384, "abbe_number": null, "onset_of_direct_absorption_at_1_per_μm_eV": 1.43, "onset_above_band_gap_eV": 0.5, "onset_of_direct_absorption_at_10_per_μm_eV": 2.15, "direct_absorption_at_589_nm_per_μm": 8.8, "efficiency_of_an_ideal_solar_cell_0.5_μm_thick_by_direct_absorption_percent": 16.7}, "structure": {"cell": {"a": 5.245, "b": 26.245, "c": 5.08}, "sites": [["Ba", "2a", 0, 0, 0], ["Ba", "4i", 0, 0.1816, 0], ["Hf", "4j", 0, 0.3968, 0.5], ["Se", "2c", 0.5, 0, 0.5], ["Se", "4i", 0, 0.4008, 0], ["Se", "4j", 0, 0.0956, 0.5], ["Se", "4j", 0, 0.2978, 0.5]], "relaxed_in": "r²SCAN+rVV10", "starting_structure": "a calculated one from the Alexandria database"}, "ground_state": {"method": "r²SCAN+rVV10", "program": "dft", "energy_above_hull_meV_per_atom": 114, "magnetic_order": "none"}, "notes_on_the_results": {"notes": ["Every transition is moved up by 0.36 eV, which makes the least direct gap 1.09 eV, as in HSE06. The band gap in HSE06 is 0.93 eV, and without phonons nothing is absorbed between the two.", "The transition across r²SCAN+rVV10's least direct gap, at Γ, is forbidden or nearly so: its Kane energy 2|p|²/m is under 0.01 eV. The first transition at that point whose mean Kane energy is 1 eV or more lies 0.85 eV higher.", "Direct absorption that is under 1 per μm, but can still matter in a thick piece, begins at the least direct gap of 1.09 eV.", "Some polarisation reaches 1 per μm at 1.34 eV, and at 1.93 eV all of them do, a spread of 0.60 eV. By axis, it is first reached at 1.40 eV along a, 1.93 eV along b and 1.34 eV along c. In between, the strongest absorption falls back to 1.4 per μm, at 1.75 eV.", "Up to 8 eV, the mean ε₂, smoothed by 0.1 eV, has a peak of 9.9 at 3.5 eV.", "Light of 589 nm lies above the direct gap, so the index there is the real part of a complex one, which we haven't tested and which can change fast with the wavelength. The mean index rises by 0.1423 from 656 to 486 nm, for an Abbe number of 17.8, which doesn't count, since the crystal absorbs at or near those wavelengths.", "Sunlight (AM1.5G) offers 51.7 mA/cm² above the band gap of 0.93 eV, of which a film 500 nm thick on a mirror, with no reflection at its front, absorbs 28.9 by direct transitions. With only the radiative loss of a perfect absorber with that gap, a film's efficiency would be 16.7%.", "Spin–orbit coupling, which is left out, narrows the least direct gap by 0.18 eV, and may move the onsets by as much. The absorption at 589 nm could then be much stronger.", "The onsets share the error of HSE06's gap. In our tests on 27 semiconductors to which it gave under 1 eV, HSE06 missed the measured gap by 0.2 eV on average.", "The remaining notes are on the crystal's structure and ground state.", "Another structure of this formula, one from Alexandria in space group I4/mmm, lies 64 meV per atom below the crystal.", "At its size, the gap in r²SCAN+rVV10 is typically 20 to 40% too narrow, by our tests, and can be under half the real one."]}, "run_times": {"this_property": ["HSE06 single point with band energies (12 atoms, 50 k-points, bands at 6 k-points): 44 s on 16 vCPUs (Intel Xeon).", "r²SCAN+rVV10 single point with independent-particle optics (12 atoms, 100 k-points, 184 bands, k·p interpolation between the k-points): 6.9 min on 4 vCPUs (Intel Xeon).", "r²SCAN+rVV10 single point with independent-particle optics (12 atoms, 100 k-points, 1 k-point for the optics, 45 empty bands): 2.4 min on 4 vCPUs (Intel Xeon).", "Together these used 49 vCPU-minutes."]}}